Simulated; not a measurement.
{"series": "On fluorinated monoclinic ZrO₂(-111), with 18.0 F per nm², one Zr atom takes one NMe₂ after another", "what_changes": "their number", "about": "These values are gathered from the members' own records, and the series may have further members that aren't given here. A pair of members is compared in the methods that have both. The methods disagree on it if two put it in opposite orders, each by more than any stated margin, and it's otherwise too close to tell if one is within that margin. Signs are counted likewise. A percentage is null where the mean size is within the margin. Agreement between methods doesn't show that they're right.", "quantities": [{"quantity": "the energy to take up the last ligand from its acid, in eV", "methods_and_checks": ["A model of a step in thermal atomic layer etching. Materials and reagents are varied systematically, so this pair needn't be a known or workable etch. Each value is the energy of its equation's right side less the left, so a large positive one is a very unfavourable step. What isn't in square brackets is a gas. Each gas is the one written molecule, though some would condense or form dimers, as those of Al and Ga do strongly. Plane-wave PAW DFT, with no zero-point terms. Learned potentials proposed the structures, r²SCAN+rVV10 converged them, and any other method is a single point on those. RPBE has no dispersion term, so can put a state that dispersion binds, as it does a large adsorbed molecule, far too high. This sort missed our check against the temperatures at which chlorosilanes and TiCl₄ begin to etch fluoride powders, which tests only an order. Over 17 cases, the energy of an atom's whole removal from one flat face in r²SCAN+rVV10 put 28 of 38 like pairs (74%) in the measured order, where the mark was 75% and chance gives 50%. Those cases rest on seven slabs, and no other ligand or sort of surface was tested. With two or more ligands on the atom, one search alone can miss a far lower form. "], "members": [{"member": "1", "note": "[surface] + HNMe₂ → [Zr with 1 NMe₂] + HF. It starts from a rebuilt surface, 0.85 eV below the prepared one in r²SCAN+rVV10, in which the Zr atom has already come out onto the surface, 6.4 Å from its site, and has 6 F as neighbours. An O and an F have also traded sites 8 Å from that atom, which gives 0.2 eV of that gain. With 1 NMe₂, 1 of the surface's own O has changed site. That state's energy includes this, on which the methods can differ much. With 1 NMe₂, the Zr atom has moved 6.5 Å from its place in the rebuilt surface. NMe₂ is dimethylamide. The whole face can rebuild to a lower form. Its own record lists a doubt.", "r²SCAN+rVV10": 0.78, "HSE06-D3(BJ)": 0.78, "rev-vdW-DF2": 1.0, "ωB97M-V": 0.69}, {"member": "2", "note": "[Zr with 1 NMe₂] + HNMe₂ → [Zr with 2 NMe₂] + HF. It starts from a rebuilt surface, 0.85 eV below the prepared one in r²SCAN+rVV10, in which the Zr atom has already come out onto the surface, 6.4 Å from its site, and has 6 F as neighbours. An O and an F have also traded sites 8 Å from that atom, which gives 0.2 eV of that gain. With 1 NMe₂, 1 of the surface's own O has changed site. That state's energy includes this, on which the methods can differ much. With 1 NMe₂, the Zr atom has moved 6.5 Å from its place in the rebuilt surface. With 2 NMe₂, 1 of the surface's own O has changed site. That state's energy includes this, on which the methods can differ much. With 2 NMe₂, the Zr atom has sunk back towards the slab, which undoes part of the rebuilding. NMe₂ is dimethylamide. The whole face can rebuild to a lower form. Its own record lists a doubt.", "r²SCAN+rVV10": 0.89, "HSE06-D3(BJ)": 0.59, "rev-vdW-DF2": 0.8, "ωB97M-V": 0.92}, {"member": "3", "note": "[Zr with 2 NMe₂] + HNMe₂ → [Zr with 3 NMe₂] + HF. It starts from a rebuilt surface, 0.85 eV below the prepared one in r²SCAN+rVV10, in which the Zr atom has already come out onto the surface, 6.4 Å from its site, and has 6 F as neighbours. An O and an F have also traded sites 8 Å from that atom, which gives 0.2 eV of that gain. With 2 NMe₂, 1 of the surface's own O has changed site. That state's energy includes this, on which the methods can differ much. With 2 NMe₂, the Zr atom has sunk back towards the slab, which undoes part of the rebuilding. With 3 NMe₂, 1 of the surface's own O has changed site. That state's energy includes this, on which the methods can differ much. With 3 NMe₂, the Zr atom has moved 6.3 Å from its place in the rebuilt surface. NMe₂ is dimethylamide. The whole face can rebuild to a lower form. Its own record lists a doubt.", "r²SCAN+rVV10": 1.16, "HSE06-D3(BJ)": 1.24, "rev-vdW-DF2": 1.12, "ωB97M-V": 1.1}, {"member": "4", "note": "[Zr with 3 NMe₂] + HNMe₂ → [Zr with 4 NMe₂] + HF. It starts from a rebuilt surface, 0.85 eV below the prepared one in r²SCAN+rVV10, in which the Zr atom has already come out onto the surface, 6.4 Å from its site, and has 6 F as neighbours. An O and an F have also traded sites 8 Å from that atom, which gives 0.2 eV of that gain. With 3 NMe₂, 1 of the surface's own O has changed site. That state's energy includes this, on which the methods can differ much. With 3 NMe₂, the Zr atom has moved 6.3 Å from its place in the rebuilt surface. With 4 NMe₂, 1 of the surface's own O has changed site. That state's energy includes this, on which the methods can differ much. With 4 NMe₂, the Zr atom has moved 6.2 Å from its place in the rebuilt surface. NMe₂ is dimethylamide. The whole face can rebuild to a lower form. Its own record lists a doubt.", "r²SCAN+rVV10": 1.31, "HSE06-D3(BJ)": 1.23, "rev-vdW-DF2": 1.27, "ωB97M-V": 1.27}]}, {"quantity": "the energy for the atom to leave with its ligands, in eV", "methods_and_checks": ["A model of a step in thermal atomic layer etching. Materials and reagents are varied systematically, so this pair needn't be a known or workable etch. Each value is the energy of its equation's right side less the left, so a large positive one is a very unfavourable step. What isn't in square brackets is a gas. Each gas is the one written molecule, though some would condense or form dimers, as those of Al and Ga do strongly. Plane-wave PAW DFT, with no zero-point terms. Learned potentials proposed the structures, r²SCAN+rVV10 converged them, and any other method is a single point on those. RPBE has no dispersion term, so can put a state that dispersion binds, as it does a large adsorbed molecule, far too high. This sort missed our check against the temperatures at which chlorosilanes and TiCl₄ begin to etch fluoride powders, which tests only an order. Over 17 cases, the energy of an atom's whole removal from one flat face in r²SCAN+rVV10 put 28 of 38 like pairs (74%) in the measured order, where the mark was 75% and chance gives 50%. Those cases rest on seven slabs, and no other ligand or sort of surface was tested. With two or more ligands on the atom, one search alone can miss a far lower form. "], "members": [{"member": "1", "note": "[Zr with 1 NMe₂] → [vacancy] + ZrF₃(NMe₂). It starts from a rebuilt surface, 0.85 eV below the prepared one in r²SCAN+rVV10, in which the Zr atom has already come out onto the surface, 6.4 Å from its site, and has 6 F as neighbours. An O and an F have also traded sites 8 Å from that atom, which gives 0.2 eV of that gain. With 1 NMe₂, 1 of the surface's own O has changed site. That state's energy includes this, on which the methods can differ much. With 1 NMe₂, the Zr atom has moved 6.5 Å from its place in the rebuilt surface. The whole face can rebuild to a lower form. Its own record lists a doubt.", "r²SCAN+rVV10": 3.01, "HSE06-D3(BJ)": 2.75, "rev-vdW-DF2": 2.18, "RPBE": -0.5, "ωB97M-V": 3.16}, {"member": "2", "note": "[Zr with 2 NMe₂] → [vacancy] + ZrF₂(NMe₂)₂. It starts from a rebuilt surface, 0.85 eV below the prepared one in r²SCAN+rVV10, in which the Zr atom has already come out onto the surface, 6.4 Å from its site, and has 6 F as neighbours. An O and an F have also traded sites 8 Å from that atom, which gives 0.2 eV of that gain. With 2 NMe₂, 1 of the surface's own O has changed site. That state's energy includes this, on which the methods can differ much. With 2 NMe₂, the Zr atom has sunk back towards the slab, which undoes part of the rebuilding. The whole face can rebuild to a lower form. Its own record lists a doubt.", "r²SCAN+rVV10": 3.3, "HSE06-D3(BJ)": 3.28, "rev-vdW-DF2": 2.52, "ωB97M-V": 3.44}, {"member": "3", "note": "[Zr with 3 NMe₂] → [vacancy] + ZrF(NMe₂)₃. It starts from a rebuilt surface, 0.85 eV below the prepared one in r²SCAN+rVV10, in which the Zr atom has already come out onto the surface, 6.4 Å from its site, and has 6 F as neighbours. An O and an F have also traded sites 8 Å from that atom, which gives 0.2 eV of that gain. With 3 NMe₂, 1 of the surface's own O has changed site. That state's energy includes this, on which the methods can differ much. With 3 NMe₂, the Zr atom has moved 6.3 Å from its place in the rebuilt surface. The whole face can rebuild to a lower form. Its own record lists a doubt.", "r²SCAN+rVV10": 3.37, "HSE06-D3(BJ)": 3.21, "rev-vdW-DF2": 2.58, "ωB97M-V": 3.57}, {"member": "4", "note": "[Zr with 4 NMe₂] → [vacancy] + Zr(NMe₂)₄. It starts from a rebuilt surface, 0.85 eV below the prepared one in r²SCAN+rVV10, in which the Zr atom has already come out onto the surface, 6.4 Å from its site, and has 6 F as neighbours. An O and an F have also traded sites 8 Å from that atom, which gives 0.2 eV of that gain. With 4 NMe₂, 1 of the surface's own O has changed site. That state's energy includes this, on which the methods can differ much. With 4 NMe₂, the Zr atom has moved 6.2 Å from its place in the rebuilt surface. The whole face can rebuild to a lower form. Its own record lists a doubt.", "r²SCAN+rVV10": 3.43, "HSE06-D3(BJ)": 3.26, "rev-vdW-DF2": 2.61, "RPBE": -1.14, "ωB97M-V": 3.66}]}, {"quantity": "the energy of the whole removal from this site, in eV", "methods_and_checks": ["A model of a step in thermal atomic layer etching. Materials and reagents are varied systematically, so this pair needn't be a known or workable etch. Each value is the energy of its equation's right side less the left, so a large positive one is a very unfavourable step. What isn't in square brackets is a gas. Each gas is the one written molecule, though some would condense or form dimers, as those of Al and Ga do strongly. Plane-wave PAW DFT, with no zero-point terms. Learned potentials proposed the structures, r²SCAN+rVV10 converged them, and any other method is a single point on those. RPBE has no dispersion term, so can put a state that dispersion binds, as it does a large adsorbed molecule, far too high. This sort missed our check against the temperatures at which chlorosilanes and TiCl₄ begin to etch fluoride powders, which tests only an order. Over 17 cases, the energy of an atom's whole removal from one flat face in r²SCAN+rVV10 put 28 of 38 like pairs (74%) in the measured order, where the mark was 75% and chance gives 50%. Those cases rest on seven slabs, and no other ligand or sort of surface was tested. With two or more ligands on the atom, one search alone can miss a far lower form. "], "members": [{"member": "1", "note": "[surface] + HNMe₂ → [vacancy] + ZrF₃(NMe₂) + HF. It starts from a rebuilt surface, 0.85 eV below the prepared one in r²SCAN+rVV10, in which the Zr atom has already come out onto the surface, 6.4 Å from its site, and has 6 F as neighbours. An O and an F have also traded sites 8 Å from that atom, which gives 0.2 eV of that gain. The whole face can rebuild to a lower form. Its own record lists a doubt.", "r²SCAN+rVV10": 3.79, "HSE06-D3(BJ)": 3.53, "rev-vdW-DF2": 3.18, "RPBE": 2.09, "ωB97M-V": 3.85}, {"member": "2", "note": "[surface] + 2 HNMe₂ → [vacancy] + ZrF₂(NMe₂)₂ + 2 HF. It starts from a rebuilt surface, 0.85 eV below the prepared one in r²SCAN+rVV10, in which the Zr atom has already come out onto the surface, 6.4 Å from its site, and has 6 F as neighbours. An O and an F have also traded sites 8 Å from that atom, which gives 0.2 eV of that gain. The whole face can rebuild to a lower form. Its own record lists a doubt.", "r²SCAN+rVV10": 4.97, "HSE06-D3(BJ)": 4.65, "rev-vdW-DF2": 4.32, "RPBE": 3.37, "ωB97M-V": 5.05}, {"member": "3", "note": "[surface] + 3 HNMe₂ → [vacancy] + ZrF(NMe₂)₃ + 3 HF. It starts from a rebuilt surface, 0.85 eV below the prepared one in r²SCAN+rVV10, in which the Zr atom has already come out onto the surface, 6.4 Å from its site, and has 6 F as neighbours. An O and an F have also traded sites 8 Å from that atom, which gives 0.2 eV of that gain. The whole face can rebuild to a lower form. Its own record lists a doubt.", "r²SCAN+rVV10": 6.2, "HSE06-D3(BJ)": 5.82, "rev-vdW-DF2": 5.5, "RPBE": 4.73, "ωB97M-V": 6.28}, {"member": "4", "note": "[surface] + 4 HNMe₂ → [vacancy] + Zr(NMe₂)₄ + 4 HF. It starts from a rebuilt surface, 0.85 eV below the prepared one in r²SCAN+rVV10, in which the Zr atom has already come out onto the surface, 6.4 Å from its site, and has 6 F as neighbours. An O and an F have also traded sites 8 Å from that atom, which gives 0.2 eV of that gain. The whole face can rebuild to a lower form. Its own record lists a doubt.", "r²SCAN+rVV10": 7.57, "HSE06-D3(BJ)": 7.09, "rev-vdW-DF2": 6.8, "RPBE": 6.22, "ωB97M-V": 7.63}], "agreement": {"margin": 0.03, "all methods but RPBE": {"on_each_member's_sign": {"agree": 4, "disagree": 0}, "on_each_pair's_order": {"agree": 6, "disagree": 0}}, "all methods": {"on_each_member's_sign": {"agree": 4, "disagree": 0}, "on_each_pair's_order": {"agree": 6, "disagree": 0}}, "HSE06-D3(BJ) against r²SCAN+rVV10": {"on_each_member's_sign": {"agree": 4, "disagree": 0}, "on_each_pair's_order": {"agree": 6, "disagree": 0}, "mean_difference": -0.36, "mean_absolute_difference_as_percent_of_the_mean_size": 6.4, "mean_absolute_difference_in_changes_between_members_as_percent_of_their_mean_size": 5.7}, "rev-vdW-DF2 against r²SCAN+rVV10": {"on_each_member's_sign": {"agree": 4, "disagree": 0}, "on_each_pair's_order": {"agree": 6, "disagree": 0}, "mean_difference": -0.682, "mean_absolute_difference_as_percent_of_the_mean_size": 12.1, "mean_absolute_difference_in_changes_between_members_as_percent_of_their_mean_size": 4.2}, "ωB97M-V against r²SCAN+rVV10": {"on_each_member's_sign": {"agree": 4, "disagree": 0}, "on_each_pair's_order": {"agree": 6, "disagree": 0}, "mean_difference": 0.07, "mean_absolute_difference_as_percent_of_the_mean_size": 1.2, "mean_absolute_difference_in_changes_between_members_as_percent_of_their_mean_size": 0.6}, "RPBE against r²SCAN+rVV10": {"on_each_member's_sign": {"agree": 4, "disagree": 0}, "on_each_pair's_order": {"agree": 6, "disagree": 0}, "mean_difference": -1.53, "mean_absolute_difference_as_percent_of_the_mean_size": 27.2, "mean_absolute_difference_in_changes_between_members_as_percent_of_their_mean_size": 9.4}}}, {"quantity": "the energy to take up the last ligand from another reagent, in eV", "methods_and_checks": ["A model of a step in thermal atomic layer etching. Materials and reagents are varied systematically, so this pair needn't be a known or workable etch. Each value is the energy of its equation's right side less the left, so a large positive one is a very unfavourable step. What isn't in square brackets is a gas. Each gas is the one written molecule, though some would condense or form dimers, as those of Al and Ga do strongly. Plane-wave PAW DFT, with no zero-point terms. Learned potentials proposed the structures, r²SCAN+rVV10 converged them, and any other method is a single point on those. RPBE has no dispersion term, so can put a state that dispersion binds, as it does a large adsorbed molecule, far too high. This sort missed our check against the temperatures at which chlorosilanes and TiCl₄ begin to etch fluoride powders, which tests only an order. Over 17 cases, the energy of an atom's whole removal from one flat face in r²SCAN+rVV10 put 28 of 38 like pairs (74%) in the measured order, where the mark was 75% and chance gives 50%. Those cases rest on seven slabs, and no other ligand or sort of surface was tested. With two or more ligands on the atom, one search alone can miss a far lower form. "], "members": [{"member": "1", "note": "[surface] + Ga(NMe₂)₃ → [Zr with 1 NMe₂] + GaF(NMe₂)₂. It starts from a rebuilt surface, 0.85 eV below the prepared one in r²SCAN+rVV10, in which the Zr atom has already come out onto the surface, 6.4 Å from its site, and has 6 F as neighbours. An O and an F have also traded sites 8 Å from that atom, which gives 0.2 eV of that gain. With 1 NMe₂, 1 of the surface's own O has changed site. That state's energy includes this, on which the methods can differ much. With 1 NMe₂, the Zr atom has moved 6.5 Å from its place in the rebuilt surface. The whole face can rebuild to a lower form. Its own record lists a doubt.", "r²SCAN+rVV10": 0.04, "HSE06-D3(BJ)": 0.1, "rev-vdW-DF2": 0.31, "ωB97M-V": -0.01}, {"member": "2", "note": "[Zr with 1 NMe₂] + Ga(NMe₂)₃ → [Zr with 2 NMe₂] + GaF(NMe₂)₂. It starts from a rebuilt surface, 0.85 eV below the prepared one in r²SCAN+rVV10, in which the Zr atom has already come out onto the surface, 6.4 Å from its site, and has 6 F as neighbours. An O and an F have also traded sites 8 Å from that atom, which gives 0.2 eV of that gain. With 1 NMe₂, 1 of the surface's own O has changed site. That state's energy includes this, on which the methods can differ much. With 1 NMe₂, the Zr atom has moved 6.5 Å from its place in the rebuilt surface. With 2 NMe₂, 1 of the surface's own O has changed site. That state's energy includes this, on which the methods can differ much. With 2 NMe₂, the Zr atom has sunk back towards the slab, which undoes part of the rebuilding. The whole face can rebuild to a lower form. Its own record lists a doubt.", "r²SCAN+rVV10": 0.16, "HSE06-D3(BJ)": -0.1, "rev-vdW-DF2": 0.1, "ωB97M-V": 0.22}, {"member": "3", "note": "[Zr with 2 NMe₂] + Ga(NMe₂)₃ → [Zr with 3 NMe₂] + GaF(NMe₂)₂. It starts from a rebuilt surface, 0.85 eV below the prepared one in r²SCAN+rVV10, in which the Zr atom has already come out onto the surface, 6.4 Å from its site, and has 6 F as neighbours. An O and an F have also traded sites 8 Å from that atom, which gives 0.2 eV of that gain. With 2 NMe₂, 1 of the surface's own O has changed site. That state's energy includes this, on which the methods can differ much. With 2 NMe₂, the Zr atom has sunk back towards the slab, which undoes part of the rebuilding. With 3 NMe₂, 1 of the surface's own O has changed site. That state's energy includes this, on which the methods can differ much. With 3 NMe₂, the Zr atom has moved 6.3 Å from its place in the rebuilt surface. The whole face can rebuild to a lower form. Its own record lists a doubt.", "r²SCAN+rVV10": 0.42, "HSE06-D3(BJ)": 0.55, "rev-vdW-DF2": 0.42, "ωB97M-V": 0.4}, {"member": "4", "note": "[Zr with 3 NMe₂] + Ga(NMe₂)₃ → [Zr with 4 NMe₂] + GaF(NMe₂)₂. It starts from a rebuilt surface, 0.85 eV below the prepared one in r²SCAN+rVV10, in which the Zr atom has already come out onto the surface, 6.4 Å from its site, and has 6 F as neighbours. An O and an F have also traded sites 8 Å from that atom, which gives 0.2 eV of that gain. With 3 NMe₂, 1 of the surface's own O has changed site. That state's energy includes this, on which the methods can differ much. With 3 NMe₂, the Zr atom has moved 6.3 Å from its place in the rebuilt surface. With 4 NMe₂, 1 of the surface's own O has changed site. That state's energy includes this, on which the methods can differ much. With 4 NMe₂, the Zr atom has moved 6.2 Å from its place in the rebuilt surface. The whole face can rebuild to a lower form. Its own record lists a doubt.", "r²SCAN+rVV10": 0.58, "HSE06-D3(BJ)": 0.55, "rev-vdW-DF2": 0.58, "ωB97M-V": 0.57}]}, {"quantity": "the energy of the whole removal from this site by that reagent, in eV", "methods_and_checks": ["A model of a step in thermal atomic layer etching. Materials and reagents are varied systematically, so this pair needn't be a known or workable etch. Each value is the energy of its equation's right side less the left, so a large positive one is a very unfavourable step. What isn't in square brackets is a gas. Each gas is the one written molecule, though some would condense or form dimers, as those of Al and Ga do strongly. Plane-wave PAW DFT, with no zero-point terms. Learned potentials proposed the structures, r²SCAN+rVV10 converged them, and any other method is a single point on those. RPBE has no dispersion term, so can put a state that dispersion binds, as it does a large adsorbed molecule, far too high. This sort missed our check against the temperatures at which chlorosilanes and TiCl₄ begin to etch fluoride powders, which tests only an order. Over 17 cases, the energy of an atom's whole removal from one flat face in r²SCAN+rVV10 put 28 of 38 like pairs (74%) in the measured order, where the mark was 75% and chance gives 50%. Those cases rest on seven slabs, and no other ligand or sort of surface was tested. With two or more ligands on the atom, one search alone can miss a far lower form. "], "members": [{"member": "1", "note": "[surface] + Ga(NMe₂)₃ → [vacancy] + ZrF₃(NMe₂) + GaF(NMe₂)₂. It starts from a rebuilt surface, 0.85 eV below the prepared one in r²SCAN+rVV10, in which the Zr atom has already come out onto the surface, 6.4 Å from its site, and has 6 F as neighbours. An O and an F have also traded sites 8 Å from that atom, which gives 0.2 eV of that gain. The whole face can rebuild to a lower form. Its own record lists a doubt.", "r²SCAN+rVV10": 3.05, "HSE06-D3(BJ)": 2.85, "rev-vdW-DF2": 2.49, "RPBE": 1.18, "ωB97M-V": 3.15}, {"member": "2", "note": "[surface] + 2 Ga(NMe₂)₃ → [vacancy] + ZrF₂(NMe₂)₂ + 2 GaF(NMe₂)₂. It starts from a rebuilt surface, 0.85 eV below the prepared one in r²SCAN+rVV10, in which the Zr atom has already come out onto the surface, 6.4 Å from its site, and has 6 F as neighbours. An O and an F have also traded sites 8 Å from that atom, which gives 0.2 eV of that gain. The whole face can rebuild to a lower form. Its own record lists a doubt.", "r²SCAN+rVV10": 3.5, "HSE06-D3(BJ)": 3.29, "rev-vdW-DF2": 2.93, "RPBE": 1.55, "ωB97M-V": 3.65}, {"member": "3", "note": "[surface] + 3 Ga(NMe₂)₃ → [vacancy] + ZrF(NMe₂)₃ + 3 GaF(NMe₂)₂. It starts from a rebuilt surface, 0.85 eV below the prepared one in r²SCAN+rVV10, in which the Zr atom has already come out onto the surface, 6.4 Å from its site, and has 6 F as neighbours. An O and an F have also traded sites 8 Å from that atom, which gives 0.2 eV of that gain. The whole face can rebuild to a lower form. Its own record lists a doubt.", "r²SCAN+rVV10": 4.0, "HSE06-D3(BJ)": 3.77, "rev-vdW-DF2": 3.42, "RPBE": 2.0, "ωB97M-V": 4.19}, {"member": "4", "note": "[surface] + 4 Ga(NMe₂)₃ → [vacancy] + Zr(NMe₂)₄ + 4 GaF(NMe₂)₂. It starts from a rebuilt surface, 0.85 eV below the prepared one in r²SCAN+rVV10, in which the Zr atom has already come out onto the surface, 6.4 Å from its site, and has 6 F as neighbours. An O and an F have also traded sites 8 Å from that atom, which gives 0.2 eV of that gain. The whole face can rebuild to a lower form. Its own record lists a doubt.", "r²SCAN+rVV10": 4.63, "HSE06-D3(BJ)": 4.36, "rev-vdW-DF2": 4.03, "RPBE": 2.58, "ωB97M-V": 4.84}], "agreement": {"margin": 0.03, "all methods but RPBE": {"on_each_member's_sign": {"agree": 4, "disagree": 0}, "on_each_pair's_order": {"agree": 6, "disagree": 0}}, "all methods": {"on_each_member's_sign": {"agree": 4, "disagree": 0}, "on_each_pair's_order": {"agree": 6, "disagree": 0}}, "HSE06-D3(BJ) against r²SCAN+rVV10": {"on_each_member's_sign": {"agree": 4, "disagree": 0}, "on_each_pair's_order": {"agree": 6, "disagree": 0}, "mean_difference": -0.227, "mean_absolute_difference_as_percent_of_the_mean_size": 6.0, "mean_absolute_difference_in_changes_between_members_as_percent_of_their_mean_size": 4.4}, "rev-vdW-DF2 against r²SCAN+rVV10": {"on_each_member's_sign": {"agree": 4, "disagree": 0}, "on_each_pair's_order": {"agree": 6, "disagree": 0}, "mean_difference": -0.577, "mean_absolute_difference_as_percent_of_the_mean_size": 15.2, "mean_absolute_difference_in_changes_between_members_as_percent_of_their_mean_size": 2.5}, "ωB97M-V against r²SCAN+rVV10": {"on_each_member's_sign": {"agree": 4, "disagree": 0}, "on_each_pair's_order": {"agree": 6, "disagree": 0}, "mean_difference": 0.163, "mean_absolute_difference_as_percent_of_the_mean_size": 4.3, "mean_absolute_difference_in_changes_between_members_as_percent_of_their_mean_size": 7.1}, "RPBE against r²SCAN+rVV10": {"on_each_member's_sign": {"agree": 4, "disagree": 0}, "on_each_pair's_order": {"agree": 6, "disagree": 0}, "mean_difference": -1.97, "mean_absolute_difference_as_percent_of_the_mean_size": 51.8, "mean_absolute_difference_in_changes_between_members_as_percent_of_their_mean_size": 11.3}}}]}